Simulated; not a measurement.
{"material": "amorphous W₅₈Cu₂₅Fe₁₇", "nominal_atomic_percent": {"Cu": 25.0, "Fe": 17.0, "W": 58.0}, "how_its_cells_were_made": "The learned potential PET-OMat-S 1.0 cooled 6 melts of about 100 atoms (starting temperature 2300 to 2600 K) at 19 to 60 K/ps, with its pressure corrected to DFT's, to 45% of their starting temperature, and then to 300 K in a few ps. VASP, in r²SCAN at one k-point, with collinear spin from a ferromagnetic start, then relaxed each glass's atoms and volume at 0 K. So fast a quench leaves more disorder than a real glass has, and the composition may really crystallise or unmix.", "cell": "Number 4 of 4. One cell's values scatter about the glass's.", "atoms_in_the_cell": {"Cu": 26, "Fe": 17, "W": 59}, "structure": {"method": "A learned potential's quench, relaxed in r²SCAN by VASP.", "cubic_cell_side_angstrom": 11.381, "positions_angstrom": {"Cu": [[0.2, 11.08, 7.07], [4.03, 0.61, 5.25], [8.45, 6.81, 6.03], [2.57, 7.88, 1.84], [10.32, 0.96, 5.41], [0.65, 1.59, 9.22], [4.26, 7.03, 9.47], [1.63, 2.65, 4.74], [0.59, 3.89, 2.92], [5.94, 7.1, 5.22], [2.72, 11.17, 0.68], [0.79, 10.67, 2.05], [8.11, 2.3, 6.08], [10.38, 8.09, 10.15], [1.19, 4.48, 6.38], [0.44, 0.61, 0.01], [3.74, 3.06, 5.73], [9.88, 0.27, 1.4], [6.02, 2.29, 4.99], [10.43, 9.47, 0.84], [1.08, 6.4, 3.16], [0.31, 7.47, 1.09], [2.83, 4.69, 3.6], [11.02, 1.54, 3.0], [0.41, 2.33, 6.92], [10.25, 10.52, 3.76]], "Fe": [[4.81, 6.33, 2.59], [2.91, 9.56, 8.83], [4.86, 4.69, 8.22], [6.44, 2.68, 2.66], [10.22, 3.53, 9.12], [2.43, 5.98, 8.05], [4.03, 6.37, 0.46], [3.32, 4.85, 10.14], [7.74, 7.31, 10.1], [4.77, 2.86, 9.96], [6.78, 8.98, 6.95], [7.74, 11.06, 8.37], [9.19, 10.44, 6.53], [1.02, 4.36, 9.32], [1.08, 8.92, 3.76], [10.43, 3.21, 4.65], [4.06, 2.26, 3.37]], "W": [[2.5, 0.74, 7.26], [8.99, 7.31, 0.85], [2.39, 9.73, 5.98], [5.5, 10.38, 0.68], [9.99, 5.27, 2.14], [3.66, 8.84, 11.17], [10.04, 7.97, 3.26], [7.49, 3.0, 8.71], [3.33, 10.48, 3.1], [8.18, 4.19, 4.16], [6.72, 4.54, 6.45], [5.5, 8.67, 2.85], [4.83, 10.73, 7.58], [5.03, 9.6, 5.18], [7.78, 9.3, 4.67], [6.03, 5.28, 10.38], [1.18, 9.63, 10.69], [9.61, 4.21, 6.75], [10.37, 10.62, 9.42], [8.03, 9.67, 2.13], [10.8, 8.63, 5.78], [5.3, 1.97, 7.52], [2.87, 3.09, 8.28], [8.89, 8.52, 8.14], [7.42, 0.69, 1.14], [5.87, 0.11, 3.35], [2.02, 1.83, 2.17], [8.17, 9.84, 10.8], [1.44, 6.98, 5.83], [5.86, 9.15, 9.47], [6.69, 2.93, 0.1], [5.42, 4.6, 4.05], [10.84, 5.72, 10.69], [4.61, 1.45, 1.01], [8.7, 4.43, 11.0], [6.84, 0.11, 5.99], [1.66, 5.03, 0.83], [11.01, 6.31, 7.72], [8.58, 5.68, 8.59], [8.95, 2.82, 1.85], [4.23, 3.99, 1.25], [0.64, 8.74, 8.13], [1.7, 7.03, 10.23], [6.27, 7.73, 0.6], [3.49, 0.49, 9.69], [7.65, 6.91, 3.3], [11.15, 3.12, 0.31], [8.31, 0.99, 3.82], [3.38, 7.62, 4.26], [6.99, 5.09, 1.66], [1.33, 0.14, 4.5], [10.54, 5.79, 4.77], [6.2, 0.65, 9.99], [2.35, 2.57, 11.06], [3.91, 5.54, 6.07], [9.62, 1.35, 7.9], [9.09, 1.47, 10.5], [4.05, 7.97, 7.1], [6.33, 6.78, 7.87]]}}, "density": {"method": "The volume that VASP's r²SCAN gave after the learned potential's quench.", "known_error": "Against 31 measured amorphous metals it was 3% high on average, and its root-mean-square error in a change was 9%.", "g_per_cm3": 15.1}}